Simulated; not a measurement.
{"formula": "InF2", "space_group": "C2/c", "property": "band gap under pressure", "method": {"name": "r²SCAN, from cells of slightly less and more volume with the shape and atoms relaxed, at 0 K", "program": "dft", "known_error": "In our tests of r²SCAN on nine mostly stiff crystals without moments, the gap's dE/d ln V was on average 1.0 eV from the measured one and its dE/dP 7 meV per GPa, though a soft crystal's error per GPa can be many times that."}, "notes": ["The remaining notes are on the crystal's structure and ground state.", "The gap of a halide in r²SCAN is typically 25 to 35% too narrow, by our tests."], "structure": {"cell": {"a": 13.382, "b": 5.287, "c": 5.829, "beta": 106.36}, "sites": [["In", "4c", 0.25, 0.25, 0], ["In", "4e", 0, 0.2457, 0.25], ["F", "8f", 0.1045, 0.405, 0.9522], ["F", "8f", 0.2037, 0.0633, 0.6682]], "relaxed_in": "r²SCAN", "starting_structure": "a calculated one from the Alexandria database"}, "values": {"gap_slope_with_pressure_meV_per_GPa": -186, "gap_slope_with_log_volume_eV": 5.06, "least_direct_gap_slope_with_log_volume_eV": 5.06, "hydrostatic_bulk_modulus_GPa": 27.2}, "ground_state": {"method": "r²SCAN", "program": "dft", "energy_above_hull_meV_per_atom": 0, "band_gap_eV": 1.37, "magnetic_order": "none"}, "notes_on_the_results": {"notes": ["With 2% less and more volume (steps of 0.02 in ln V), and the shape and atoms relaxed, the pressure changes by +0.58 and −0.51 GPa, which is a bulk modulus of 27.2 GPa. Each 1% of volume changes a by 0.27%, b by 0.37% and c by 0.29%, and the angles too.", "The r²SCAN gap changes by −101 meV when squeezed and by +102 meV when stretched, so dE/d ln V is 5.06 eV and dE/dP is −186.3 meV per GPa.", "The gap stays direct, so the least direct gap has nearly the same slope."]}, "run_times": {"this_property": ["r²SCAN relaxation in a fixed cell, 7 runs (12 atoms, 243 k-points): from 10 s (1 step) to 24 s (5 steps) on 16 vCPUs (AMD EPYC), summing to 1.9 min.", "r²SCAN single point with band energies, 3 runs (12 atoms, 48 k-points, bands at 53 k-points): 13 to 14 s each on 4 vCPUs (AMD EPYC), summing to 40 s.", "Together these used 33 vCPU-minutes."]}}